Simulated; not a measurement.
{"title": "Electromigration: the electrons' wind on Al as it jumps into a vacancy of Al3Hf", "method": "Plane-wave PAW DFT, at 570 eV with a Fermi–Dirac smearing of 0.1 eV and no spin–orbit coupling, in a cell of 128 sites at the cold lattice. r²SCAN relaxed this named jump's ends, from shaken starts, and its path, by a nudged elastic band of five images that also tried three routes to the side, and searched its start and top for lower electronic states. Other routes through the crystal weren't searched here. On a spline through that band, and with no further relaxation, 11 images gave self-consistent Hamiltonians on 4×4×4 k-points, which the program projected on s, p and d orbitals on 2×2×2. The highest energy is that of a parabola through the top three. The wind is from our own script, and not from that program. It sets each Hamiltonian into the infinite crystal, solves for the scattered waves at the Fermi level (broadened by 0.06 eV) to all orders, fills them as a current would with one relaxation time for all, and sums their work on the atom and its yielding neighbours. Between images it interpolates the Hamiltonians by a cubic, and takes more points of that wherever the force peaks. PBEsol, RPBE and LAK take the same path, scaled to each one's own volume of the crystal, and start from the same spin state. This is a jump in the bulk, whereas atoms in a thin line mostly move along its boundaries and faces. LAK's energies aren't given.", "our tests": "From cells of 64 sites to ones of 108 or 125, r²SCAN's K changed by 1 to 11% for the own atoms of Al, Cu and Mo, by 9 µΩ·cm (over half of a value near zero) for Rh's, and by 40% for Ni in NiAl. From about 100 sites to twice as many, it changed by 7% for that jump and by 4% for one of Al in CuAl2. Twice as many images changed it by 2% or less for Mn in Cu and Nb in Al3Nb, by 3 and 12 µΩ·cm (17% and nearly all, of values near zero) for Ir in IrAl and Rh in RhSi, and by 6 to 48% for Co in Cu, Rh, Ir, W and Co2Si, whose electronic state seems to switch on the way. A band of 11 images changed it by at most 5% in five crooked jumps, and twice the broadening raised Mo's by 11%. On unrelaxed jumps in PBEsol, a rough second route through the program's own linear response gave the force at the top within about 15% in Cu and Al and 35% in Mo. The single relaxation time is untested, and matters most where electrons and holes nearly cancel.", "lab check": "This method missed its lab check. Against 14 firmly measured effective charges times resistivities, nearly all in noble or simple metals, the main method had the wrong sign in 1 (sodium, whose cold cell distorted), and erred by a factor of 1.7 on average, with a wrong sign counted as tenfold. Against 14 less certain ones it had the wrong sign in 4, and the factor was 3.3. In transition metals its sign was wrong in 3 of 4. Most measurements include the direct force, and laboratories differ severalfold. We found none for Ru, Mo, Rh, Ir, W or a compound.", "host": {"formula": "Al3Hf", "structure": "D022", "space group": "I4/mmm (139)", "a, b and c in r²SCAN, Å": [3.923, 3.923, 8.852]}, "jump": {"sites": "from the Al site 2b to the Al site 4d", "length, Å": 2.96, "in units of a, b and c": [0.0, -0.5, 0.25], "its path, in r²SCAN": "With its copies this jump leads through the whole crystal."}, "result": {"about": "K is the current's work over the whole jump, divided by the jump's length, the charge e and the current density. It's negative where the atom is pushed along the electrons' flow, towards the anode, and K over the metal's resistivity is the wind's part of this jump's effective charge Z*. The field's direct force isn't in it. An element's measured Z* combines all the jumps that carry it through the crystal, and a solute's also has the flow of vacancies around it.", "the wind's coefficient K, in µΩ·cm, for a current along the jump": {"r²SCAN": -282, "PBEsol": -268, "RPBE": -280, "LAK": -289}, "K with the Fermi level 0.05 eV lower and higher, in r²SCAN": [-281, -281], "direction": "As calculated, with the current along the jump, the wind pushes it along the electrons' flow in each method, and their range is 8% of their mean. K's real sign may be the opposite, since this method often had the wrong sign against the few, uncertain measurements in transition metals. This record's doubts may reach the sign too.", "K for other currents, over the jump's length in their direction, in r²SCAN": {"along c": -303, "across c": -255}, "the size of its mean force at 10 MA/cm², in r²SCAN, eV/µm": 0.28, "the highest energy over the start, with no current, eV": {"r²SCAN": 0.77, "PBEsol": 0.74, "RPBE": 0.63}, "rates": {"about": "The common logarithm of (kT/h) exp(−E/kT), per second, for this jump once the vacancy is there, with the highest energy as E. The prefactor is assumed, so it may be a power of ten or two off. In our tests, larger cells changed such barriers by up to 7%, or by up to about 2.5 powers of ten at 105 °C.", "105 °C": {"r²SCAN": 2.6, "PBEsol": 3.0, "RPBE": 4.5}, "400 °C": {"r²SCAN": 7.4, "PBEsol": 7.6, "RPBE": 8.4}}, "the highest energy over the end, for the jump back, eV": {"r²SCAN": 1.27, "PBEsol": 1.17, "RPBE": 1.1}}, "along the path, in r²SCAN": {"the atom's progress along the jump at each image, Å": [0.06, 0.31, 0.58, 0.88, 1.2, 1.52, 1.83, 2.15, 2.45, 2.72, 2.95], "energy at each image, eV": [0.0, 0.05, 0.19, 0.4, 0.63, 0.77, 0.67, 0.36, -0.05, -0.38, -0.5], "K in each stretch between images, µΩ·cm": [-73, -109, -164, -278, -386, -402, -392, -374, -349, -287], "its nearest atoms in r²SCAN, Å": {"at the start": ["2 Hf at 2.77", "2 Hf at 2.78", "1 Al at 2.88", "2 Al at 2.90", "3 Al at 3.01", "1 Al at 3.03"], "at the top": ["2 Al at 2.48", "2 Hf at 2.76", "1 Al at 2.79"]}, "the whole defect's resistivity, µΩ·cm per at.%": {"by our script, with Ziman's formula, along the jump": {"at the start": 30.4, "at the middle image": 36.2}, "at the start, as a mean over directions": {"by that formula": 29.2, "by the program's own solver, in r²SCAN": 19.1}}}, "doubts": ["Some of these results are doubtful; see the notes after them."], "series": ["The electrons' wind on the host atoms in conductors for wiring"], "structures, in r²SCAN": {"crystal": {"primitive vectors, Å": [[0.0, -3.923, 0.0], [-3.923, 0.0, 0.0], [1.9615, -1.9615, -4.4261]], "atoms, Å": ["Hf 0 0 0", "Al -1.9615 -1.9615 0", "Al 0 -1.9615 -2.213", "Al -1.9615 -3.923 -2.213"], "supercell, in primitive vectors": [[-3, -1, 2], [-1, -3, -2], [3, -3, -2]]}, "the jump's two sites, Å": [[-1.9615, -1.9615, -0.0], [-1.9615, -3.923, 2.213]], "the atom and its nearest at the start, from its first site": ["Al 0 0.011 0.096", "Hf 1.948 -1.962 0.037", "Hf -1.949 -1.962 0.036", "Hf -1.964 1.969 0.003", "Hf 1.965 1.969 0.003", "Al 0 1.959 2.223", "Al 1.986 0.026 2.214", "Al -1.986 0.025 2.214", "Al -1.957 -0.006 -2.194", "Al 1.958 -0.006 -2.194", "Al 0 1.961 -2.203", "Al 0 -1.962 -2.201", "Al 0 3.925 -0.002", "Al 3.921 0.001 -0.003", "Al -3.922 0.001 -0.003", "Al 0 -3.934 0.098", "Hf 0 -0.012 4.393", "Hf 0 0 -4.418"], "the atom and its nearest at the top, from its first site": ["Al 0 -0.719 1.449", "Al 2.2 0.052 2.285", "Al -2.2 0.052 2.285", "Hf -2.012 -1.938 -0.004", "Hf 2.012 -1.938 -0.004", "Al 0 1.961 2.239", "Hf 0 0.009 4.391", "Al 0 -3.84 0.098", "Hf -1.919 1.891 0.019", "Hf 1.919 1.891 0.019", "Al 1.972 -1.943 4.353", "Al -1.972 -1.943 4.353", "Al 1.976 -3.901 2.205", "Al -1.976 -3.901 2.204", "Al 0 -1.956 -2.199", "Al -1.965 -0.013 -2.216", "Al 1.965 -0.013 -2.217", "Al -3.968 -1.987 2.21", "Al 3.968 -1.987 2.21", "Al -3.945 0.012 -0.045", "Al 3.945 0.012 -0.045"]}, "notes_on_the_results": {"doubts": ["Our script's resistivity of the defect at rest is 53% above that of the program's own solver, so its models or its single relaxation time may not suit this case."]}, "run_times": ["r²SCAN relaxation of the perfect crystal (4 atoms): 13 s on 8 vCPUs (AMD EPYC).", "r²SCAN relaxations and nudged elastic band in the DFT code (127 atoms): 5,080 s on 16 vCPUs (AMD EPYC).", "r²SCAN single points along a jump, with their models in local orbitals, in the DFT code (127 atoms): 2,810 s on 32 vCPUs (AMD EPYC).", "PBEsol stresses of the perfect crystal, for its volume, in the DFT code (4 atoms): 16 s on 8 vCPUs (AMD EPYC).", "PBEsol single points along a jump, with their models in local orbitals, in the DFT code (127 atoms): 2,630 s on 32 vCPUs (AMD EPYC).", "RPBE stresses of the perfect crystal, for its volume, in the DFT code (4 atoms): 17 s on 8 vCPUs (AMD EPYC).", "RPBE single points along a jump, with their models in local orbitals, in the DFT code (127 atoms): 3,372 s on 32 vCPUs (Intel Xeon).", "LAK stresses of the perfect crystal, for its volume, in the DFT code (4 atoms): 22 s on 8 vCPUs (AMD EPYC).", "LAK single points along a jump, with their models in local orbitals, in the DFT code (127 atoms): 3,927 s on 32 vCPUs (Intel Xeon).", "r²SCAN residual resistivity in the DFT code (127 atoms): 514 s on 16 vCPUs (Intel Xeon 6975P-C)."]}